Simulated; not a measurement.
{"what": "One Ar atom of 35 eV hits bare W(110), along the normal, as an ion from a plasma would", "aimed_at": "a point 0.1 Å from the highest W atom", "series": "Other records change one of the energy, the projectile, the angle, the aim and the surface.", "method": "Born–Oppenheimer dynamics on r²SCAN forces from plane-wave PAW DFT in VASP, at a cutoff of 400 eV, with the PAW files W_sv_GW and Ar_GW, the Γ point, Gaussian smearing of 0.2 eV and no dipole correction. Our script moved the atoms by velocity Verlet, with a varying time step. The slab was relaxed in r²SCAN, to forces of 0.03 eV/Å, and starts at rest, with no thermal or zero-point motion. The Ar arrives as a neutral atom with 35 eV far from the surface, and stands for an ion that has been neutralised on its way in. The atoms at the slab's back are on weak springs, with friction and a mass of at least 16 daltons, so that they take up the shock as a deep solid would. Atoms over 5.4 Å to the side of the first contact have a weaker friction, which takes up what would have spread sideways, unless the projectile has touched them or they're off their sites. Spin-polarised states are tried as atoms come loose, but only for H and for those with two or more unpaired electrons when free, and not always for fast ones, which can be taken out from 1 Å beyond a bond's length. If a trial's state is lower, and the atom or group that gains the moment is loose, that gets the difference back as motion, having been pulled back by too high a state. Otherwise the difference is lost. Whatever comes clear of the slab is taken out of the cell, and its energy is corrected for the rest of its way by calculating it and the slab apart. The run ends 60 fs after the last atom had 1 eV or was on its way out, or at a limit of time or steps. It goes on for up to 510 fs after the hardest collision while a halogen, or a projectile heavier than He, is driven in and most of the energy is potential, since it may then rebound. If a bond has changed, an atom other than H is over 2 Å from its place, or the slab has gained or lost an atom, it's then relaxed with its back held, which is a sudden quench.", "surface": "The slab was cut from the bulk crystal, with 5 atomic layers. The lowest 2 are held at the bulk's places. For this impact it was repeated sideways, to 2.17 times the area. The cell is W₁₃₀, over 184 Å², and 8.9 Å thick. Here only 26 atoms count as its back, and the rest are free.", "known_errors": "This is one trajectory, and no yield or mean. The first collision changes smoothly with the aim and the energy, but what leaves and what damage stays can change wholly with a shift of a few tenths of an Å, as a real surface's vibrations would bring. The surface is undamaged, where one under a plasma is soon disordered. The electrons stay in their ground state, so an ion's neutralisation energy and any heating of the electrons are left out. The usual cells' sizes and frictions were tested with the learned potential NEP89 and a ZBL repulsion, on 780 impacts of Ar at 25 to 75 eV on 13 surfaces, against cells of about 800 to 1,500 atoms, which for the amorphous ones were wider but no deeper. The projectile's fate was the same in 97%, and the energy that it kept differed by a mean 0.4% of the impact's. Where either cell lost an atom off its top, both lost as many in about 70%. The counts of broken bonds differed by 28% of their mean. In r²SCAN this method passed our check against measured scattering and trapping of noble gases on Pt and W, which doesn't test damage or sputtering. For Xe of 4 to 14 eV on Pt(111), the 89 of 96 trajectories that left at the measured angles lost a mean 47% of their energy, against 53% measured at 800 K (Rettner, Barker and Bethune, Phys. Rev. Lett. 67, 2183 (1991), read off a later replot). Their mean error was 11% of the loss, and 34% of its larger changes, of which 94% had the right sign. That met the mark that we had set beforehand. Of He atoms of 8, 15 and 25 eV on W(100), in a narrower cell of 64 atoms with the c(2×2) reconstruction, 0 of 32, 4 of 32, 9 of 32 weren't reflected, which a thin slab and a short run overstate, against 1%, 6%, 20% measured (van Gorkum and Kornelsen, Radiat. Eff. 52, 25 (1980)). That met the mark that we had set beforehand.", "depths": "Depths count down from the host's top, which is the highest atom of its own elements in the slab at rest, outside any loose molecule, and are negative above that. Bonds are judged by distance.", "first_atoms_near_the_line_of_flight_in_r²SCAN": [{"atom": "W", "depth_Å": 0.0, "off_the_line_by_Å": 0.1, "bonded_to": "10 W", "its_shortest_bond_Å": 2.67, "Bader_charge_e": -0.06}, {"atom": "W", "depth_Å": 2.15, "off_the_line_by_Å": 1.48, "bonded_to": "14 W", "its_shortest_bond_Å": 2.67, "Bader_charge_e": 0.05}, {"atom": "W", "depth_Å": 2.15, "off_the_line_by_Å": 1.68, "bonded_to": "14 W", "its_shortest_bond_Å": 2.67, "Bader_charge_e": 0.05}, {"atom": "W", "depth_Å": 4.4, "off_the_line_by_Å": 0.1, "bonded_to": "14 W", "its_shortest_bond_Å": 2.74, "Bader_charge_e": 0.01}], "outcome_in_r²SCAN": "The Ar is reflected, and keeps 17.18 eV (49.1% of its energy). Nothing else leaves within 339 fs. No bond is left broken or new.", "the_trajectory_in_r²SCAN": {"fs": 339, "steps": 97, "the_projectile's_greatest_depth_Å": -1.36, "its_closest_approaches_Å": {"W": 1.43}, "what_came_clear": [{"what": "Ar", "through": "the top", "clear_after_fs": 59, "kinetic_energy_far_away_eV": 17.18, "degrees_from_the_normal": 10, "turned_by_degrees": 170, "cost_of_the_rest_of_its_way_when_taken_out_eV": 0.03}], "greatest_kinetic_energy_of_one_of_the_slab's_atoms_eV": {"W": {"in_the_trajectory": 16.54, "from_a_head-on_collision_of_two_free_atoms": 20.53}}, "where_the_energy_is_at_the_end_eV": {"the_motion_of_all_that_left": 17.18, "the_motion_of_all_that_stayed": 6.52, "potential_energy": 7.15, "taken_up_by_friction": 4.55, "lost_by_the_total's_error": -0.41}, "some_steps": {"columns": ["fs", "the projectile's depth, Å", "its kinetic energy, eV", "its nearest atom, Å", "the slab's kinetic energy, eV", "the potential energy, eV"], "rows": [[1.0, -4.27, 35.02, "W 4.27", 0.0, -0.03], [6.0, -3.62, 35.01, "W 3.62", 0.0, -0.03], [11.0, -2.97, 34.9, "W 2.97", 0.0, 0.09], [16.0, -2.32, 34.03, "W 2.32", 0.0, 0.95], [21.3, -1.68, 23.76, "W 1.69", 0.15, 10.96], [26.1, -1.36, 0.3, "W 1.43", 5.52, 29.46], [33.0, -1.71, 14.23, "W 2.04", 16.57, 4.32], [40.4, -2.36, 16.75, "W 3.00", 14.79, 3.69], [47.6, -3.0, 17.15, "W 3.91", 11.11, 6.99], [54.7, -3.64, 17.22, "W 4.40", 8.57, 9.48], [99.4, null, null, null, 5.73, 12.41], [309.4, null, null, null, 6.37, 7.94]]}}, "the_hardest_collision": {"about": "The step with the greatest force on the projectile, before anything had left. Its potential energy counts from the slab at rest and the projectile far away, and is a single point in each method on r²SCAN's structures. ", "fs": 26.1, "depth_Å": -1.36, "nearest_atom": "W", "distance_Å": 1.43, "r²SCAN_force_eV_per_Å": 109.3, "the_projectile's_kinetic_energy_eV": 0.3, "potential_energy_eV": {"r²SCAN": 29.46, "r²SCAN+rVV10": 29.25, "PBEsol": 28.44, "RPBE": 30.18}, "the_methods'_spread": "1.74 eV, which is 5% of the impact's energy"}, "tests": [{"test": "The whole impact again in PBEsol, on the slab relaxed in that at the same lattice", "outcome": "The Ar is reflected, and keeps 17.00 eV (48.6% of its energy). Nothing else leaves within 345 fs. No bond is left broken or new.", "the_projectile's_greatest_depth_Å": -1.35, "the_fastest_recoil_eV": 16.81}, {"test": "The whole impact again in RPBE, on the slab relaxed in that at the same lattice", "outcome": "The Ar is reflected, and keeps 17.23 eV (49.2% of its energy). Nothing else leaves within 352 fs. No bond is left broken or new.", "the_projectile's_greatest_depth_Å": -1.36, "the_fastest_recoil_eV": 16.52}], "starting_structure": {"about": "36 atoms at and beneath the first contact, relaxed in r²SCAN. All places are in Cartesian Å, with x and y from the aim, and z from the host's top. The line of flight crosses x = y = 0 at z = 0.00.", "cell": [[8.579, -10.784, 0.0], [13.821, 4.044, 0.0], [0.0, 0.0, 22.9]], "atoms": ["W -0.09 -0.03 0.00", "W 2.29 -1.38 0.00", "W 0.38 2.66 0.00", "W -0.57 -2.73 0.00", "W -2.48 1.31 0.00", "W 2.77 1.31 0.00", "W -2.95 -1.38 0.00", "W 1.81 -4.08 0.00", "W -2.00 4.01 0.00", "W 5.15 -0.03 0.00", "W 3.24 4.01 0.00", "W -3.43 -4.08 0.00", "W -5.34 -0.03 0.00", "W 4.67 -2.73 0.00", "W 0.86 5.36 0.00", "W 1.34 0.64 -2.15", "W -1.52 -0.71 -2.15", "W 0.86 -2.06 -2.15", "W -1.05 1.99 -2.15", "W 3.72 -0.71 -2.15", "W 1.81 3.34 -2.15", "W -2.00 -3.40 -2.15", "W -3.91 0.64 -2.15", "W 4.20 1.99 -2.15", "W 3.24 -3.40 -2.15", "W -0.57 4.68 -2.15", "W 0.38 -4.75 -2.15", "W -3.43 3.34 -2.15", "W -4.38 -2.06 -2.15", "W -0.09 -0.03 -4.40", "W 2.29 -1.38 -4.40", "W 0.38 2.66 -4.40", "W -0.57 -2.73 -4.40", "W -2.48 1.31 -4.40", "W 2.77 1.31 -4.40", "W -2.95 -1.38 -4.40"]}, "run_times": ["r²SCAN relaxation in VASP, 2 runs (130 atoms): 6,508 to 8,967 s each on 32 vCPUs (AMD EPYC).", "single points of a free atom or molecule in VASP, in several spin states (r²SCAN) (1 atoms): 32 s on 16 vCPUs (AMD EPYC).", "a leg of a r²SCAN trajectory in VASP, 2 runs (131 atoms): 10,470 to 12,469 s each on 32 vCPUs (AMD EPYC).", "single points in VASP (r²SCAN, r²SCAN+rVV10, PBEsol, RPBE), 2 runs (130 to 131 atoms): 1,585 to 1,613 s each on 32 vCPUs (AMD EPYC, Intel Xeon).", "single points of a free atom or molecule in VASP, in several spin states (r²SCAN, r²SCAN+rVV10, PBEsol, RPBE) (1 atoms): 54 s on 16 vCPUs (AMD EPYC).", "r²SCAN single point in VASP, with Bader's charges by critic2 (130 atoms): 938 s on 32 vCPUs (AMD EPYC).", "a relaxation in VASP, with no result: 1,906 s on 32 vCPUs (Intel Xeon).", "PBEsol relaxation in VASP (130 atoms): 4,685 s on 32 vCPUs (AMD EPYC).", "single points of a free atom or molecule in VASP, in several spin states (PBEsol) (1 atoms): 13 s on 16 vCPUs (AMD EPYC).", "a leg of a PBEsol trajectory in VASP (131 atoms): 9,715 s on 32 vCPUs (AMD EPYC).", "RPBE relaxation in VASP (130 atoms): 5,555 s on 32 vCPUs (AMD EPYC).", "single points of a free atom or molecule in VASP, in several spin states (RPBE) (1 atoms): 24 s on 16 vCPUs (AMD EPYC).", "a leg of a RPBE trajectory in VASP, 2 runs (131 atoms): 7,242 to 12,277 s each on 32 vCPUs (AMD EPYC)."]}